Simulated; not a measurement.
{"formula": "Hf6Al2N", "space_group": "Fm-3m", "property": "plasma frequency and Fermi velocity", "method": {"name": "r²SCAN", "program": "The DFT code and BoltzTraP2 26.3.1", "known_error": "In our tests on 28 metals, its plasma frequencies missed the measured ones by 13% in the median and were mostly too high, most of all in the magnets Fe and FeSn, at 1.7 and 2.6 times the measured."}, "notes": ["BoltzTraP2 interpolated the bands from 120 irreducible k-points. The sums over the Fermi surface are at 300 K, without spin–orbit coupling. The plasma frequency is Drude's, unscreened. All electrons are taken to have one mean free path λ, which isn't calculated. Correlations that make electrons heavier are left out."], "values": {"plasma_frequency_eV": 2.19, "rms_fermi_velocity_1e5_m_per_s": 1.91, "resistivity_times_mean_free_path_1e-16_ohm_m2": 21.2}, "structure": {"cell": {"a": 8.74}, "sites": [["Hf", "24e", 0.2551, 0, 0], ["Al", "8c", 0.25, 0.25, 0.25], ["N", "4a", 0, 0, 0]], "relaxed_in": "r²SCAN", "starting_structure": "a calculated one from the Alexandria database"}, "ground_state": {"method": "r²SCAN", "program": "dft", "energy_above_hull_meV_per_atom": 108, "magnetic_order": "none"}, "notes_on_the_results": {"notes": ["On their own k-mesh, these sums have 0.93 states per eV and atom at the Fermi level."]}, "run_times": {"this_property": ["r²SCAN single point with band energies, 3 runs (9 atoms, 7×7×7 k-mesh): from 11 s (bands at 22 k-points) to 23 s (bands at 120 k-points) on 4 vCPUs (AMD EPYC), summing to 49 s.", "r²SCAN single point with band energies, 2 runs (9 atoms, 7×7×7 k-mesh, bands at 320 k-points): 19 s each on 16 vCPUs (AMD EPYC).", "BoltzTraP2, band interpolation and Boltzmann transport, 3 runs (9 atoms, 5 bands): from 4 s (22 irreducible k-points) to 5 s (120 irreducible k-points) on 4 vCPUs (Intel Xeon), summing to 13 s.", "Together these used 14 vCPU-minutes."]}}